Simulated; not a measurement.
{"formula": "VMn2Co3", "space_group": "Cmmm", "property": "Bader charges", "method": {"name": "r²SCAN, with Bader's analysis of the density", "program": "our DFT code", "known_error": "In our tests on over 100 crystals, our DFT code's and VASP's mean charges of an element differed by 0.01 e in the median, and by about 0.3 e at most, in perchlorates, where our DFT code's match a calculation with all the electrons."}, "notes": ["Sites are numbered by element in the order of the structure's list, and are given only where an element's atoms differ by 0.05 e or more.", "A Bader charge is not an oxidation state: in a salt it's usually smaller, and in an alloy it also counts how the atoms share the space.", "Our own script averages the atoms' charges, and gives any maximum of the density on a bond between two like atoms of a non-metal or metalloid to those atoms.", "Electrons between the atoms, as in an electride, count as an atom's unless the density has a maximum there.", "The remaining notes are on the crystal's structure and ground state.", "r²SCAN can give a metal moments that are too large, or that the real one lacks, and can choose the wrong order.", "r²SCAN's large moments on Mn made several metals' volumes over 5% too large in our tests."], "values": {"mean_charges_e": {"V": 1.03, "Mn": 0.44, "Co": -0.63}, "charges_of_unlike_sites_e": {"Mn1": 0.4, "Mn2": 0.49, "Mn3": 0.43}, "mean_basin_volumes_Å3": {"V": 9.6, "Mn": 11.1, "Co": 13.2}}, "structure": {"cell": {"a": 4.068, "b": 12.189, "c": 5.756}, "sites": [["V", "4i", 0, 0.337, 0], ["Mn", "2a", 0, 0, 0], ["Mn", "2d", 0, 0, 0.5], ["Mn", "4j", 0, 0.333, 0.5], ["Co", "4l", 0, 0.5, 0.2455], ["Co", "8n", 0, 0.1694, 0.241]], "relaxed_in": "r²SCAN", "starting_structure": "a calculated one from the Alexandria database"}, "ground_state": {"method": "r²SCAN", "program": "our DFT code", "energy_above_hull_meV_per_atom": 0, "magnetic_order": "ferrimagnetic"}, "run_times": {"this_property": ["Our DFT code, r²SCAN single point with Bader charges (12 atoms, 576 k-points, spin-polarised): 67 s on 16 vCPUs (AMD EPYC)."]}}